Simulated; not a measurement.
{"formula": "ZrS2", "space_group": "P-3m1", "property": "the gap in a hybrid whose exact exchange follows the crystal's screening at every distance", "method": {"name": "a range-separated dielectric-dependent hybrid, starting from the crystal as relaxed in r²SCAN+rVV10", "program": "dft", "run_in": "DD-RSH-CAM with spin–orbit coupling", "in_general": "DD-RSH-CAM (Chen et al., 2018, Phys. Rev. Materials 2, 073803) has full exact exchange at short range, and at long range a share 1/ε∞, by r²SCAN. Elements beyond Ni bring spin–orbit coupling, except beside some lanthanides. Zero-point motion is omitted. On 37 semiconductors without O or Cu, at measured cells, its mean error was 0.16 eV, and plain HSE06's 0.22. Many oxides' gaps are 0.5 to 1 eV too wide. The DFT code gives the permittivity, the screening and the levels. Our own scripts fit the range, and find the band edges, taking levels between the k-mesh's points from a like hybrid of shorter range.", "caveats": ["Where a band edge is made of d levels whose shell isn't full, DD-RSH-CAM's gap can be far too wide: by 1 to 3 eV in the monoxides from MnO to NiO (Liu et al., 2020, J. Phys.: Condens. Matter 32, 015502). In our tests it is 0.7 eV too wide in TiO₂, whose shell is empty, and in LiCoO₂, whose cobalt has no moment, it is 6.5 eV where HSE06 gives 4.2."]}, "notes": ["Where a band edge is made of d levels whose shell isn't full, DD-RSH-CAM's gap can be far too wide: by 1 to 3 eV in the monoxides from MnO to NiO (Liu et al., 2020, J. Phys.: Condens. Matter 32, 015502). In our tests it is 0.7 eV too wide in TiO₂, whose shell is empty, and in LiCoO₂, whose cobalt has no moment, it is 6.5 eV where HSE06 gives 4.2."], "caution": "Some of these results are doubtful; see the notes after them.", "values": {"band_gap_by_DD-RSH-CAM_in_eV": 1.84, "excess_of_the_least_direct_gap_over_the_band_gap_by_DD-RSH-CAM_in_eV": 0.73, "electronic_permittivity_by_r²SCAN": 8.09, "inverse_range_of_the_screening_in_Å⁻¹": 1.28}, "structure": {"cell": {"a": 3.674, "c": 5.86}, "sites": [["Zr", "1a", 0, 0, 0], ["S", "2d", "1/3", "2/3", 0.2462]], "relaxed_in": "r²SCAN+rVV10", "starting_structure": "a calculated one from the Materials Project"}, "notes_on_the_results": {"notes": ["The DFT code calculated the crystal as relaxed in r²SCAN+rVV10, with no atom moved, and made its orbitals self-consistent in the dielectric-dependent hybrid DD-RSH-CAM. Here its share of exact exchange falls from 100% at short range to 12.4% at long range, and the rest is PBE's. The share is half way down when two electrons are 0.37 Å apart.", "The share at long range is the inverse of the electronic permittivity, which by perturbation theory in r²SCAN is 8.09, the mean of the principal values 5.09, 9.59 and 9.59. One share is a rough description of screening that differs so much by direction.", "The inverse range, μ = 1.28 Å⁻¹, is fitted to the screening, as calculated at 286 wavevectors in the random-phase approximation on r²SCAN's bands.", "Band gap in DD-RSH-CAM, with spin–orbit coupling: 1.84 eV, indirect, from a point near k = (0.05, 0.04, 0) to L. The least direct gap is 2.57 eV, at Γ. Without the coupling the band gap is 1.85 eV. Here k is in the reciprocal axes of the conventional cell."]}, "run_times": {"this_calculation": ["r²SCAN DFPT permittivity and Born charges with their ground state (3 atoms, 288 k-points, 288-point k-mesh for the field's response in a reduced basis, 2,592-point k-mesh for the sum of the electric susceptibility): 66 s on 4 vCPUs (AMD EPYC).", "RPA@r²SCAN dielectric matrix at one q-point with its ground state (3 atoms, 9 k-points, 615 empty bands, 150 eV screening cutoff): 3 s on 4 vCPUs (AMD EPYC).", "DD-RSH-CAM single point (3 atoms, 288 k-points): 10 s on 16 vCPUs (AMD EPYC).", "DD-RSH-CAM's screened stand-in single point with band energies (3 atoms, 288 k-points, bands at 3 k-points): 61 s on 16 vCPUs (Intel Xeon).", "r²SCAN+SOC single point with band energies (3 atoms, 108 k-points, with a search for the band edges over many further k-points): 27 s on 4 vCPUs (Intel Xeon).", "DD-RSH-CAM+SOC single point (3 atoms, 288 k-points): 60 s on 16 vCPUs (Intel Xeon).", "DD-RSH-CAM's screened stand-in+SOC single point with band energies (3 atoms, 288 k-points, bands at 2 k-points): 54 s on 16 vCPUs (AMD EPYC).", "Together these used 56 vCPU-minutes."]}}